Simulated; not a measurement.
{"formula": "LaCuF6", "space_group": "R-3", "property": "effective masses", "method": {"name": "r²SCAN without spin–orbit coupling or phonons, as the bare bands' conductivity masses, averaged over each edge's carriers at 300 K", "program": "The DFT code and BoltzTraP2 26.3.1"}, "notes": ["A carrier's mass is the harmonic mean over directions.", "The distance to the next band is the least at one k-point, among the states within 0.1 eV of the edge.", "The moments are held in their order, which a real crystal may have lost at 300 K. Another order, even of nearly the same energy, can halve or double a heavy mass.", "Values are capped at 50 mₑ. A heavier mass is only rough, and the interpolation's noise can make it far too light.", "The remaining notes are on the crystal's structure and ground state.", "r²SCAN can choose the wrong magnetic order, or give one to a crystal that really has none."], "caution": "Some of these results are doubtful; see the notes after them.", "structure": {"cell": {"a": 5.213, "c": 14.712}, "sites": [["La", "3a", 0, 0, 0], ["Cu", "3b", 0, 0, 0.5], ["F", "18f", -0.021, 0.2811, 0.5752]], "relaxed_in": "r²SCAN", "starting_structure": "a calculated one from the Alexandria database"}, "values": {"electron_mass_mₑ": "over 50", "electron_masses_by_direction_mₑ": {"in the ab plane": 38, "along c": "over 50"}, "electron_density_of_states_mass_mₑ": 27, "effective_density_of_conduction_states_at_300_K_per_cm3": 3.6e+21, "distance_to_the_next_conduction_band_of_its_spin_eV": 0.0, "hole_mass_mₑ": 46, "hole_masses_by_direction_mₑ": {"in the ab plane": 33, "along c": "over 50"}, "hole_density_of_states_mass_mₑ": 29, "effective_density_of_valence_states_at_300_K_per_cm3": 3.9e+21, "distance_to_the_next_valence_band_of_its_spin_eV": 0.0}, "ground_state": {"method": "r²SCAN", "program": "dft", "energy_above_hull_meV_per_atom": 79, "magnetic_order": "antiferromagnetic"}, "notes_on_the_results": {"notes": ["Electrons: 37.5 mₑ in the ab plane and 390 along c, with a harmonic mean of 54. Their density-of-states mass, with all bands and valleys, is 27.5 mₑ. At the edge's own wavevector, the next band of its spin lies 0.11 eV higher. Among the states within 0.1 eV of the edge, that vertical distance falls to zero.", "Holes: 32.7 mₑ in the ab plane and 240 along c, with a harmonic mean of 45.9. Their density-of-states mass, with all bands and valleys, is 28.8 mₑ. At the edge's own wavevector, the next band of its spin lies 0.13 eV lower. Among the states within 0.1 eV of the edge, that vertical distance falls to zero.", "The gap of these bands, 2.25 eV, is well under HSE06's, 4.27, but HSE06 can overstate the gaps of such compounds, so either may be the nearer.", "The magnetic cell is twice as large as the crystal's primitive cell. That folds the bands, so the next band can be the same one, brought from another wavevector.", "A check of the slopes at some points suggests that the interpolation makes the electrons about 10% too heavy.", "The remaining notes are on the crystal's structure and ground state.", "Without a U, the gap in r²SCAN of a compound with moments on an open d shell can be several times too narrow."], "on_the_method": {"known_error": "We have no test on magnets or on bands as narrow as its electrons' and holes', whose masses depend strongly on the functional, and whose real carriers often hop as small polarons."}}, "run_times": {"this_property": ["r²SCAN single point with band energies, 5 runs (16 atoms, 196 k-points, spin-polarised): from 9 s (bands at 1 k-point) to 38 s (bands at 320 k-points) on 16 vCPUs (AMD EPYC), summing to 1.8 min.", "BoltzTraP2, band interpolation and Boltzmann transport (16 atoms, 12 bands, 46 irreducible k-points): 8 s on 4 vCPUs (AMD EPYC).", "Together these used 29 vCPU-minutes."]}}